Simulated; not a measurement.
{"formula": "Y8Zn2In", "space_group": "C2/m", "property": "optical response and colour of a metal", "method": {"name": "r²SCAN", "program": "dft", "known_error": "In our tests on 21 metals, its reflectance near 633 nm missed the measured one by 4 percentage points in the median, but by 19 to 28 in copper, TiN and AuAl₂, and in an earlier test by 38 in VN."}, "notes": ["The spectrum is that of independent particles, without local fields or spin–orbit coupling. The free electrons' damping isn't calculated, but taken as 0.1 eV. The transitions between bands are smeared by 0.1 eV, and their lifetimes, which would smooth peaks and dips, are left out.", "A reflectance is a flat surface's at normal incidence, and the colour is that of its mirror reflection in daylight. They and ε are means over polarisations. The film is free-standing and has that mean ε, and the sunlight is AM1.5G. The sphere is far smaller than the wavelength, and a value for a range is a mean over photon energy.", "The lowest plasmon is taken as the first energy at which ε₁ rises through zero with an ε₂ under 2, or under 5 if that zero is sharp. The strongest peak of energy loss can lie far higher. Over 8 eV ε₁ often grazes zero, so the plasmon can be many eV wide, and another zero could have counted. Its energy hasn't been tested against measurement."], "structure": {"cell": {"a": 16.279, "b": 5.17, "c": 8.312, "beta": 118.5}, "sites": [["Y", "4i", 0.108, 0, 0.463], ["Y", "4i", 0.1853, 0, 0.967], ["Y", "4i", 0.3485, 0, 0.7863], ["Y", "4i", 0.4366, 0, 0.2759], ["Zn", "4i", 0.2853, 0, 0.3789], ["In", "2a", 0, 0, 0]], "relaxed_in": "r²SCAN", "starting_structure": "a calculated one from the Alexandria database"}, "values": {"unscreened_plasma_energy_of_free_electrons_eV": 2.05, "least_unscreened_plasma_energy_over_polarisations_eV": 1.58, "polarisation_of_plasmon_and_onset": "in the direction in which the crystal conducts best", "lowest_plasmon_eV": 12.13, "interband_onset_eV": null, "reflectance_percent": {"450 nm": 52, "550 nm": 55, "633 nm": 56, "650 nm": 56}, "permittivity_at_633_nm": {"ε1": -1.7, "ε2": 20}, "interband_ε2": {"0.5 eV": 55, "0.75 eV": 36, "1 eV": 34, "1.25 eV": 28, "1.5 eV": 24, "2 eV": 20, "3 eV": 11, "5 eV": 5.1}, "plasmonic_quality_−ε1/ε2_at_633_nm": 0.08, "colour_CIELAB": {"L*": 79, "a*": 0, "b*": 2, "C*": 2}, "sunlight_absorbed_by_an_opaque_piece_percent": 43, "daylight_through_a_10_nm_film_percent": 25, "width_of_hyperbolic_range_eV": 0.0, "absorption_of_a_small_sphere_in_water_um2_per_um3": {"400 to 700 nm": 19, "700 to 1350 nm": 5.3}, "mean_interband_ε2_from_800_to_2500_nm": 34}, "ground_state": {"method": "r²SCAN", "program": "dft", "energy_above_hull_meV_per_atom": 47, "magnetic_order": "none"}, "notes_on_the_results": {"notes": ["The free electrons' plasma energy is 2.05 eV (2.5 along b, 2.0 at 10° from c and 1.6 nearly perpendicular to the bc plane). The plasmon is given for light polarised in the direction in which the crystal conducts best. That polarisation's ε₁ first rises through zero at 0.86 eV, but with an ε₂ of 33 that is too damped to count as a plasmon. The lowest zero that is sharp, or has little loss, is the plasmon at 12.13 eV.", "For light polarised in the direction in which the crystal conducts best, the ε₂ of the transitions between bands is already over 1 at 0.3 eV, the lowest energy that is looked at, so no onset is given. A clear window, in which it stays under 1 just above the plasmon, is looked for only where the plasmon lies under 5 eV.", "At 633 nm, by axis, ε is −5.0 + 18i at 20° from a, −0.19 + 22i along b and 0.11 + 20i at 48° from c.", "The absorption of a small sphere of it in water has no strong, clear peak between 0.5 and 5 eV, but rises to 94 μm² per μm³ by 5 eV. The sphere's plasmon needs ε₁ near −3.5 and a small ε₂.", "From 1.17 eV to 1.97 eV, ε₁ is negative for one polarisation and positive for another, and that is the widest of several such stretches. But to count as hyperbolic it has to be larger in size than ε₂ in both, and no such range is 0.05 eV wide. Within that stretch it comes nearest at 1.68 eV, where ε is −4.7 + 21i at 13° from c and 4.9 + 22i along b."]}, "run_times": {"this_property": ["r²SCAN single point with independent-particle optics (11 atoms, 192 k-points, 96-point k-mesh for the optics, 188 bands, k·p interpolation between the k-points): 41 s on 16 vCPUs (AMD EPYC)."]}}